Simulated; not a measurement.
{"formula": "Rb2SeS3", "space_group": "C2/c", "property": "Bader charges", "method": {"name": "r²SCAN+rVV10, with Bader's analysis of the density", "program": "our DFT code", "known_error": "In our tests on over 100 crystals, our DFT code's and VASP's mean charges of an element differed by 0.01 e in the median, and by about 0.3 e at most, in perchlorates, where our DFT code's match a calculation with all the electrons."}, "notes": ["Sites are numbered by element in the order of the structure's list, and are given only where an element's atoms differ by 0.05 e or more.", "A Bader charge is not an oxidation state: in a salt it's usually smaller, and in an alloy it also counts how the atoms share the space.", "Our own script averages the atoms' charges, and gives any maximum of the density on a bond between two like atoms of a non-metal or metalloid to those atoms.", "The remaining notes are on the crystal's structure and ground state.", "The gap in r²SCAN+rVV10 is typically 20 to 30% too narrow, by our tests."], "values": {"mean_charges_e": {"Rb": 0.81, "Se": 0.08, "S": -0.57}, "charges_of_unlike_sites_e": {"S1": -0.74, "S2": -0.48}, "mean_basin_volumes_Å3": {"Rb": 26.3, "Se": 26.7, "S": 29.8}}, "structure": {"cell": {"a": 11.374, "b": 6.278, "c": 10.906, "beta": 119.99}, "sites": [["Rb", "8f", 0.166, 0.157, 0.1141], ["Se", "4e", 0, 0.4533, 0.25], ["S", "4e", 0, 0.8032, 0.25], ["S", "8f", 0.176, 0.3306, 0.5106]], "relaxed_in": "r²SCAN+rVV10", "starting_structure": "a calculated one from the Alexandria database"}, "ground_state": {"method": "r²SCAN+rVV10", "program": "our DFT code", "energy_above_hull_meV_per_atom": 54, "magnetic_order": "none"}, "run_times": {"this_property": ["Our DFT code, r²SCAN+rVV10 single point with Bader charges (12 atoms, 120 k-points): 10 s on 16 vCPUs (Intel Xeon)."]}}